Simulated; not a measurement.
{"formula": "Pd8B2Sb", "space_group": "C2/m", "property": "Mössbauer parameters", "of": {"nucleus": "121Sb"}, "method": {"name": "r²SCAN", "program": "dft", "known_error": "In our tests its isomer shifts missed 16 measured ones by 0.5 mm/s on average, and its quadrupole couplings missed 83 measured ones of various elements, three of them Sb's, by 10% in the median."}, "notes": ["The parameters are for atoms at rest. Velocities are for the γ ray of 37.13 keV. The coupling is eQVzz, for the ground level's tabulated quadrupole moment Q of −543 mb (Stone, IAEA, INDC(NDS)-0833, 2021).", "The isomer shift is against InSb, from the density at the nucleus by a straight line that is fitted to the measured shifts of 16 sites. In our tests that line put InSb itself at +0.47 mm/s, and not at zero. How well it ranks similar crystals hasn't been tested.", "Spin–orbit coupling is left out, which can move the gradients at and beside Sb. In our tests it moved some heavy elements' by next to nothing, and Bi's in Bi₂Se₃ by over half."], "structure": {"cell": {"a": 7.133, "b": 10.376, "c": 4.271, "beta": 103.09}, "sites": [["Pd", "4g", 0, 0.2564, 0], ["Pd", "4i", 0.3874, 0, 0.2066], ["Pd", "8j", 0.1973, 0.1348, 0.5892], ["B", "4h", 0, 0.3244, 0.5], ["Sb", "2a", 0, 0, 0]], "relaxed_in": "r²SCAN", "starting_structure": "a calculated one from the Alexandria database"}, "values": {"sites": {"Sb": {"isomer_shift_mm_per_s": 1.48, "quadrupole_coupling_mm_per_s": -3.45, "Vzz_1e21_V_per_m2": 7.88, "asymmetry": 0.72, "Vzz_axis": "at 90° to its shortest bond (to Pd)"}}}, "ground_state": {"method": "r²SCAN", "program": "dft", "energy_above_hull_meV_per_atom": 91, "magnetic_order": "none"}, "notes_on_the_results": {"notes": ["By Löwdin's projections, Sb's valence shell holds 1.55 s and 3.22 p electrons, of which the p orbital along the axis of Vzz holds 1.06 electrons, and the two across it 1.08 each on average. These counts move charge from anions to cations, so they compare only between sites with like neighbours, and to about 0.03 electron. In our tests an imbalance of under 0.2 electron followed the gradient poorly. In a few test crystals an s electron was worth about −19 mm/s of shift, and a p electron +1."]}, "run_times": {"this_property": ["r²SCAN single point with electric field gradients, 2 runs (11 atoms): 8 s (588 k-points) and 31 s (1,296 k-points) on 16 vCPUs.", "r²SCAN single point (11 atoms, 588 k-points): 30 s on 16 vCPUs (Intel Xeon).", "Together these used 18 vCPU-minutes."]}}